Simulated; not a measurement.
{"material": "Pd2As", "space_group": "Cmc2_1 (36)", "method": "Plane-wave PAW DFT in our DFT code, on a perfect, fully ordered crystal, which may really be disordered, or stable only at another pressure or temperature. The main method, r²SCAN, relaxed it at 0 K within its space group, and searched its primitive cell for a lower electronic or magnetic state. Its Fermi surface is in r²SCAN, PBEsol, LAK (the meta-GGA of Lebeda, Aschebrock and Kümmel), HSE06 and r²SCAN with spin–orbit coupling, all from that structure and any moments, with no further search. Spin–orbit coupling is left out unless it's named. The interpolated bands were cut into sheets at a row of energies, for a thermal mean at 295 K, and Chambers's formula was summed over the electrons' semiclassical orbits on them, without magnetic breakdown. Except in any section on phonons, the scattering isn't calculated. Every state is assumed to have either the same mean free path λ or the same relaxation time, whose size then cancels from the weak-field Hall coefficient. In r²SCAN with spin–orbit coupling the sheets are the program's coarser ones, since the run with the usual ones failed. The Hall tensors for assumed scattering in r²SCAN with spin–orbit coupling, at 295 K, and any bands' parts of them, come instead from further runs, in which our own code summed the weak-field limit of Chambers's formula over the sheets' triangles, with no orbits. Those sheets were cut at the usual accuracy, though in r²SCAN with spin–orbit coupling without the program's optional refinement.", "definitions": "The Hall tensor R is that of E = (R B) × J, and is negative for electrons. Its mean is a third of its trace. The Hall density is 1/|eR|, from that mean, and counts the carriers only for a single round pocket. ρλ is the resistivity times an equal path, and its mean is that of the mean conductivity. The Hall mobility is the size of the mean R over the mean resistivity, so in an anisotropic metal it mixes directions. It's left out where the anisotropy is extreme, or puts it above the mobility for every choice of axes. The ballistic conductance is per area of the named plane. x lies along a, y in the plane of a and b, and z at right angles to both.", "tests": "Our tests, as shares of a Hall tensor's largest component (or of 0.5e-10 m³/C, if that is more), for assumed scattering: in the main method, finer meshes and sheets moved about 4,000 metals' tensors at 0 K by a median 0.3%, about one in 100 by over 10%, and the worst by 56%. Our own sum over the triangles stands in for the orbits where the usual sheets failed, where ρλ differs over tenfold between directions, or where the tensors at 0 and 295 K lie very far apart. In PBEsol, VASP with BoltzTraP2 repeated 131 cells of up to 8 atoms within a median 2.5% for equal paths and 5% for equal times, though a tenth were over about 20% off, and the worst 73%. The finer settings moved the mean transverse magnetoresistance at 100 T nm by a median 0.3% of itself and up to 20%, where it's over 0.001%. HSE06's k-mesh is twice as coarse as the others', and neither it nor the phonons' meshes were tested.", "lab_check": "Our Hall coefficients missed their lab check, which was fixed beforehand for equal paths. In 15 nonmagnetic compounds at room temperature, two of them silicides and none an aluminide, the main method's differed from the measured ones by a median 59%, with one sign wrong, and 5 of 14 elements' signs were wrong too. For equal times the compounds' differed by 57%, with no sign wrong. With the phonons' own scattering they differed by 39%, with no sign wrong, in the 14 that gave a value. Most of the measurements are of films or were read off figures, and three doubtful ones were left out. Other studies of three of our worst misses, which we looked for only afterwards, differ from those used by up to tenfold and lie nearer to ours, so these figures may overstate our errors up to twofold.", "series": ["The As–Pd system: Hall coefficients"], "doubts": ["Some of these results are doubtful; see the notes after them."], "with_the_phonons'_scattering": "Its phonons weren't calculated, so its stability is unchecked too.", "Hall_coefficient_at_295_K_for_assumed_scattering_1e-10_m3_C": {"r²SCAN": {"equal_mean_free_paths": {"field along a": -10.6, "field along b": 1.05, "field along c": 3.25, "mean": -2.09}, "equal_relaxation_times": {"field along a": -12.1, "field along b": 1.41, "field along c": 1.79, "mean": -2.96}}, "PBEsol": {"equal_mean_free_paths": {"field along a": -10.4, "field along b": 0.936, "field along c": 3.65, "mean": -1.95}, "equal_relaxation_times": {"field along a": -10.9, "field along b": 1.23, "field along c": 2.32, "mean": -2.46}}, "LAK": {"equal_mean_free_paths": {"field along a": -10.6, "field along b": 1.39, "field along c": 3.06, "mean": -2.04}, "equal_relaxation_times": {"field along a": -13.0, "field along b": 1.7, "field along c": 1.33, "mean": -3.31}}, "HSE06": {"equal_mean_free_paths": {"field along a": -11.9, "field along b": 0.475, "field along c": 2.42, "mean": -3.01}, "equal_relaxation_times": {"field along a": -14.0, "field along b": 1.81, "field along c": 1.29, "mean": -3.63}}, "r²SCAN with spin–orbit coupling": {"equal_mean_free_paths": {"field along a": -10.4, "field along b": 1.16, "field along c": 3.36, "mean": -1.97}, "equal_relaxation_times": {"field along a": -12.1, "field along b": 1.18, "field along c": 1.71, "mean": -3.07}}}, "its_mean_for_equal_paths": {"sign": "All 5 methods with a value have it negative, though they share that assumption.", "range_across_methods_1e-10_m3_C": 1.06, "as_percent_of_their_mean_size": 48.0}, "from_that_mean": {"r²SCAN": {"sign": "as of electrons", "Hall_density_1e22_per_cm3": 2.99, "Hall_density_per_atom": 0.467, "Hall_mobility_for_each_nm_of_path_cm2_V_s": 0.823}, "PBEsol": {"sign": "as of electrons", "Hall_density_1e22_per_cm3": 3.2, "Hall_density_per_atom": 0.5, "Hall_mobility_for_each_nm_of_path_cm2_V_s": 0.775}, "LAK": {"sign": "as of electrons", "Hall_density_1e22_per_cm3": 3.07, "Hall_density_per_atom": 0.48, "Hall_mobility_for_each_nm_of_path_cm2_V_s": 0.808}, "HSE06": {"sign": "as of electrons", "Hall_density_1e22_per_cm3": 2.08, "Hall_density_per_atom": 0.325, "Hall_mobility_for_each_nm_of_path_cm2_V_s": 1.09}, "r²SCAN with spin–orbit coupling": {"sign": "as of electrons", "Hall_density_1e22_per_cm3": 3.16, "Hall_density_per_atom": 0.495, "Hall_mobility_for_each_nm_of_path_cm2_V_s": 0.765}}, "by_band_in_r²SCAN_for_equal_paths": {"about": "The bands near the Fermi level, upwards in energy, but for those with next to no part. Two that a screw axis sticks together on a face of the zone count as one.", "bands": [{"percent_of_the_conductivity": 41.9, "part_of_the_mean_Hall_coefficient_1e-10_m3_C": 8.76}, {"percent_of_the_conductivity": 58.1, "part_of_the_mean_Hall_coefficient_1e-10_m3_C": -10.9}]}, "magnetoresistance": {"about": "The rise of the resistivity in a field, in % and to no finer than 0.001, for equal paths. It depends only on the field times the path. A mean is over fields and currents along x, y and z. These values have no lab check.", "transverse_mean": {"r²SCAN": {"100 T nm": 2.4, "1000 T nm": 79.0}, "PBEsol": {"100 T nm": 2.3, "1000 T nm": 78.0}, "LAK": {"100 T nm": 2.4, "1000 T nm": 80.0}, "HSE06": {"100 T nm": 2.3, "1000 T nm": 83.0}, "r²SCAN with spin–orbit coupling": {"100 T nm": 2.5, "1000 T nm": 79.0}}, "longitudinal_mean": {"r²SCAN": {"100 T nm": 1.1, "1000 T nm": 21.0}, "PBEsol": {"100 T nm": 1.0, "1000 T nm": 20.0}, "LAK": {"100 T nm": 1.1, "1000 T nm": 22.0}, "HSE06": {"100 T nm": 0.99, "1000 T nm": 20.0}, "r²SCAN with spin–orbit coupling": {"100 T nm": 1.1, "1000 T nm": 21.0}}, "in_r²SCAN_at_100_T_nm": {"field along x": {"current along x": 1.3, "current along y": 2.3, "current along z": 2.5}, "field along y": {"current along x": 2.6, "current along y": 0.94, "current along z": 2.1}, "field along z": {"current along x": 2.6, "current along y": 2.3, "current along z": 0.9}}}, "Fermi_surface": {"r²SCAN": {"rho_lambda_1e-16_ohm_m2": {"along a": 25.3, "along b": 24.7, "along c": 26.3, "mean": 25.4}, "mean_speed_1e5_m_s": 4.53, "ballistic_conductance_1e15_S_m2": {"(001)": 0.287, "(100)": 0.302, "(010)": 0.293, "(110)": 0.3, "(101)": 0.298, "(011)": 0.295, "(111)": 0.296}}, "PBEsol": {"rho_lambda_1e-16_ohm_m2": {"along a": 25.0, "along b": 25.1, "along c": 25.5, "mean": 25.2}, "mean_speed_1e5_m_s": 4.23, "ballistic_conductance_1e15_S_m2": {"(001)": 0.293, "(100)": 0.304, "(010)": 0.291, "(110)": 0.303, "(101)": 0.302, "(011)": 0.299, "(111)": 0.3}}, "LAK": {"rho_lambda_1e-16_ohm_m2": {"along a": 25.4, "along b": 24.3, "along c": 25.9, "mean": 25.2}, "mean_speed_1e5_m_s": 4.63, "ballistic_conductance_1e15_S_m2": {"(001)": 0.29, "(100)": 0.301, "(010)": 0.297, "(110)": 0.299, "(101)": 0.299, "(011)": 0.298, "(111)": 0.297}}, "HSE06": {"rho_lambda_1e-16_ohm_m2": {"along a": 27.8, "along b": 26.2, "along c": 28.7, "mean": 27.5}, "mean_speed_1e5_m_s": 5.46, "ballistic_conductance_1e15_S_m2": {"(001)": 0.263, "(100)": 0.274, "(010)": 0.273, "(110)": 0.273, "(101)": 0.272, "(011)": 0.271, "(111)": 0.271}}, "r²SCAN with spin–orbit coupling": {"rho_lambda_1e-16_ohm_m2": {"along a": 25.5, "along b": 25.1, "along c": 26.8, "mean": 25.8}, "mean_speed_1e5_m_s": 4.41, "ballistic_conductance_1e15_S_m2": {"(001)": 0.281, "(100)": 0.298, "(010)": 0.288, "(110)": 0.296, "(101)": 0.294, "(011)": 0.289, "(111)": 0.293}}}, "at_0_K": {"Hall_coefficient_1e-10_m3_C": {"r²SCAN": {"equal_mean_free_paths": {"field along a": -11.9, "field along b": -1.43, "field along c": 2.65, "mean": -3.57}, "equal_relaxation_times": {"field along a": -12.4, "field along b": 0.744, "field along c": 1.82, "mean": -3.26}}}, "largest_change_of_a_component_with_finer_meshes_and_sheets_in_r²SCAN": {"equal_mean_free_paths": {"1e-10_m3_C": 0.01, "percent_of_the_largest_component": 0.1}, "equal_relaxation_times": {"1e-10_m3_C": 0.009, "percent_of_the_largest_component": 0.1}}}, "copper_calculated_likewise": {"Hall_coefficient_at_295_K_1e-10_m3_C": {"with_the_phonons'_scattering": {"r²SCAN": -0.399, "PBEsol": -0.389, "RPBE": -0.477}, "equal_mean_free_paths": {"r²SCAN": -0.357, "PBEsol": -0.358, "LAK": -0.35, "HSE06": -0.375}, "equal_relaxation_times": {"r²SCAN": -0.452, "PBEsol": -0.453, "LAK": -0.444, "HSE06": -0.472}}, "transverse_magnetoresistance_at_100_T_nm_percent": {"r²SCAN": 0.027, "PBEsol": 0.027, "LAK": 0.027, "HSE06": 0.028}}, "structure_in_r²SCAN": {"conventional_cell": {"lengths_A": [3.3938, 16.8525, 6.5698], "angles_deg": [90.0, 90.0, 90.0]}, "primitive_vectors_A": [[1.6969, -8.4262, 0.0], [1.6969, 8.4262, 0.0], [0.0, 0.0, 6.5698]], "fractional_sites": [["Pd", 0.9599, 0.0401, 0.0002], ["Pd", 0.0401, 0.9599, 0.5002], ["Pd", 0.8326, 0.1674, 0.3724], ["Pd", 0.1674, 0.8326, 0.8724], ["Pd", 0.6768, 0.3232, 0.522], ["Pd", 0.3232, 0.6768, 0.022], ["Pd", 0.5839, 0.4161, 0.159], ["Pd", 0.4161, 0.5839, 0.659], ["As", 0.7987, 0.2013, 0.7534], ["As", 0.2013, 0.7987, 0.2534], ["As", 0.5586, 0.4414, 0.7864], ["As", 0.4414, 0.5586, 0.2864]]}, "notes_on_the_results": {"doubts": ["In r²SCAN its bands' parts of the mean Hall coefficient for equal paths nearly cancel, so unequal scattering could change even its sign."]}, "run_times": ["r²SCAN relaxation of the crystal, with a search for lower electronic states, in our DFT code (12 atoms): 614 s on 32 vCPUs (Intel Xeon).", "r²SCAN Fermi sheets at 295 K, with their orbits in a magnetic field, in our DFT code (12 atoms): 174 s on 16 vCPUs (AMD EPYC).", "r²SCAN Fermi sheets at 0 K, with their orbits in a magnetic field, in our DFT code, 2 runs (12 atoms): 76 to 421 s each on 16 vCPUs (AMD EPYC, Intel Xeon).", "PBEsol Fermi sheets at 295 K, with their orbits in a magnetic field, in our DFT code (12 atoms): 462 s on 16 vCPUs (Intel Xeon).", "LAK Fermi sheets at 295 K, with their orbits in a magnetic field, in our DFT code (12 atoms): 177 s on 16 vCPUs (AMD EPYC).", "HSE06 Fermi sheets at 295 K, with their orbits in a magnetic field, in our DFT code (12 atoms): 575 s on 16 vCPUs (AMD EPYC).", "r²SCAN with spin–orbit coupling Fermi sheets at 295 K, with their orbits in a magnetic field, in our DFT code, in which at least one calculation stopped for want of memory: 1,102 s on 16 vCPUs (Intel Xeon).", "r²SCAN with spin–orbit coupling Fermi sheets at 295 K, with their orbits in a magnetic field, in our DFT code (12 atoms): 299 s on 16 vCPUs (AMD EPYC).", "r²SCAN with spin–orbit coupling Fermi sheets at 295 K, for the sum over their triangles, in our DFT code (12 atoms): 813 s on 16 vCPUs (Intel Xeon)."]}